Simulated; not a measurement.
{"formula": "RuSbTe", "space_group": "P2_1/c", "property": "doping limits", "method": {"name": "r²SCAN supercells of the charged native defects, at one k-point, corrected for their size, and set against HSE06's band edges", "program": "VASP 6.6.1, with our DFT code for the band edges and the permittivity, and pydefect 0.10.1 for the correction", "known_error": "Where two crystals' limits differed by 0.75 eV or more, the one with the lower value had reached the higher measured carrier density in 26 of 26 p-type pairs, mostly against three oxides, and 36 of 47 n-type ones, and in wide gaps the limits can be too hopeful by 0.7 eV or more."}, "notes": ["The limits are from vacancies of Ru, Sb and Te; interstitial Ru, Sb and Te; the antisites Ru on Sb, Ru on Te, Sb on Ru, Sb on Te, Te on Ru and Te on Sb. Net charges are in brackets, with any spin. The elements' usual charges are no guide here, so each is taken with its electrons paired at growing charges of both signs, up to one that is too great for it, and beyond 4 only as far as its ions' full charges lead. Unpaired electrons are tried where one of those states has a level for them. A listed state needn't be the defect's stable one anywhere in the gap, and at a high charge may include carriers that the host traps beside it. A defect that rebuilds its bonds in a way that wasn't calculated may cost less, which would make a limit too hopeful. The supercell has 48 atoms, and its images lie 9.8 Å apart. There, at one mean-value k-point, away from Γ, VASP relaxed 191 defect structures with PBEsol, and then, with r²SCAN, each defect's best at each charge that it held. A relaxation stops, often at its first step in the second functional, once it is predicted to gain under 4 meV more in the first or 8 meV in the second, and that gain is counted. One that runs out of steps may have up to 50 meV left. The size correction (after Kumagai and Oba) uses a static permittivity of 30 to 31 by axis.", "A limit is the Fermi level at which the first of these native defects costs nothing, and says nothing of whether a dopant dissolves or is shallow."], "caution": "The crystal's structure or ground state is in some doubt; see the notes after the results.", "structure": {"cell": {"a": 6.648, "b": 6.565, "c": 6.712, "beta": 113.97}, "sites": [["Ru", "4e", 0.2233, 0.0003, 0.2062], ["Sb", "4e", 0.3591, 0.1396, 0.618], ["Te", "4e", 0.1538, 0.635, 0.3201]], "relaxed_in": "r²SCAN", "starting_structure": "a calculated one from the Materials Project"}, "values": {"host_band_gap_eV": 1.07, "p_type_limit_above_valence_band_eV": 0.29, "n_type_limit_below_conduction_band_eV": 0.28, "growth_for_these_limits": "the best for each doping"}, "ground_state": {"method": "r²SCAN", "program": "our DFT code", "energy_above_hull_meV_per_atom": 18, "magnetic_order": "none"}, "notes_on_the_results": {"notes": ["Aligned by the mean electrostatic potential, HSE06's valence-band top lies 0.30 eV below r²SCAN's, and its conduction-band bottom 0.07 eV above r²SCAN's, whose gap is 0.69 eV with the supercell's settings. These values leave out spin–orbit coupling, which hardly changes the ground state's gap. The chemical potentials are bounded by the crystal's competing phases, calculated in our DFT code with r²SCAN at 0 K. Any lower form of its own formula is ignored.", "p-type limit: 0.29 eV, counted from the valence-band top into the gap. With the Fermi level there, Te on Sb (+) costs nothing. By HSE06's edges that is too near the edge to tell whether p-type doping is hindered. This is in the growth that favours p-type doping most, with chemical potentials, counted from the elements at 0 K, of 0.00 eV for Ru, −0.43 eV for Sb and −0.65 eV for Te, in equilibrium with elemental Ru and solid RuSb₂ from the Materials Project.", "In that growth, with the Fermi level at the valence-band top, the formation energies, in the order in which the donors would pin it, are −0.29 eV for Te on Sb (+), 1.96 eV for interstitial Ru (4+), 1.56 eV for interstitial Ru (3+, spin 1/2), 1.34 eV for interstitial Ru (2+), 3.46 eV for interstitial Sb (5+), 2.34 eV for Ru on Sb (3+), 3.45 eV for Sb on Ru (4+, spin 1/2), 3.63 eV for Te on Ru (4+, spin 1), 3.67 eV for interstitial Sb (4+, spin 1/2), 4.84 eV for interstitial Te (5+, spin 1/2), 3.18 eV for Sb on Ru (3+), 4.61 eV for interstitial Te (4+), 2.33 eV for Ru on Sb (2+, spin 1/2), 2.38 eV for the Ru vacancy (2+), 3.82 eV for the Sb vacancy (3+), 3.96 eV for interstitial Sb (3+), 2.74 eV for the Te vacancy (2+), 2.78 eV for Ru on Te (2+), 3.07 eV for Sb on Ru (2+, spin 1/2), 3.14 eV for Te on Ru (2+), 4.98 eV for interstitial Te (3+, spin 1/2), 3.45 eV for the Sb vacancy (2+, spin 1/2), 1.94 eV for interstitial Ru (+, spin 1/2), 2.18 eV for the Ru vacancy (+, spin 1/2), 4.70 eV for interstitial Sb (2+, spin 1/2), 2.35 eV for Ru on Sb (+, spin 1), 5.35 eV for interstitial Te (2+), 2.77 eV for the Te vacancy (+, spin 1/2), 2.92 eV for Ru on Te (+, spin 1/2), 3.04 eV for Sb on Ru (+), 3.10 eV for the Sb vacancy (+), 3.76 eV for Te on Ru (+, spin 1/2), 5.44 eV for interstitial Sb (+) and 6.07 eV for interstitial Te (+, spin 1/2). Where a defect costs more at a greater charge, by these energies it never takes that charge with the Fermi level in the gap. Te on Sb (+) has 3 Ru at 2.67 Å and 1 Te at 2.94 Å, where Sb had 3 Ru at 2.69 Å and 1 Te at 2.91 Å.", "n-type limit: 0.28 eV, counted from the conduction-band bottom into the gap. With the Fermi level there, Sb on Te (−) costs nothing. By HSE06's edges that is too near the edge to tell whether n-type doping is hindered. This is in the growth that favours n-type doping most, with chemical potentials, counted from the elements at 0 K, of −0.66 eV for Ru, −0.16 eV for Sb and −0.27 eV for Te, in equilibrium with solid RuTe₂ from the Materials Project and solid RuSb₂Te from our own calculations.", "In that growth, with the Fermi level at the conduction-band bottom, the formation energies, in the order in which the acceptors would pin it, are −0.28 eV for Sb on Te (−), 1.72 eV for the Ru vacancy (4−), 1.52 eV for the Ru vacancy (3−, spin 1/2), 2.76 eV for the Sb vacancy (4−, spin 1/2), 1.47 eV for the Ru vacancy (2−), 3.07 eV for interstitial Ru (4−), 2.52 eV for the Sb vacancy (3−), 2.91 eV for interstitial Ru (3−, spin 1/2), 4.27 eV for Ru on Te (4−), 3.61 eV for Ru on Sb (3−), 2.50 eV for the Sb vacancy (2−, spin 1/2), 3.87 eV for Ru on Te (3−, spin 1/2), 2.72 eV for interstitial Ru (2−), 2.75 eV for the Te vacancy (2−), 1.60 eV for the Ru vacancy (−, spin 1/2), 6.94 eV for interstitial Te (4−), 3.51 eV for Ru on Sb (2−, spin 1/2), 3.82 eV for Ru on Te (2−, spin 1), 5.95 eV for interstitial Sb (3−), 2.62 eV for the Sb vacancy (−), 2.68 eV for interstitial Ru (−, spin 1/2), 5.86 eV for interstitial Sb (2−, spin 1/2), 3.04 eV for Sb on Ru (−), 3.13 eV for the Te vacancy (−, spin 1/2), 3.48 eV for Ru on Sb (−), 7.21 eV for interstitial Te (2−), 3.95 eV for Ru on Te (−, spin 3/2), 6.02 eV for interstitial Sb (−) and 7.12 eV for interstitial Te (−, spin 1/2). Where a defect costs more at a greater charge, by these energies it never takes that charge with the Fermi level in the gap. Sb on Te (−) has 3 Ru at 2.62 Å and 1 Sb at 2.86 Å, where Te had 3 Ru at 2.60 Å and 1 Sb at 2.91 Å.", "The Ru vacancy (4+), the Ru vacancy (3+), the Te vacancy (4+), the Te vacancy (3+), Ru on Te (4+), Ru on Te (3+), Sb on Te (+), Te on Ru (5+), Te on Ru (3+), Te on Sb (3+) and Te on Sb (2+) are left out, since each doesn't hold that charge here, and takes electrons from the valence band or from distant atoms. The Sb vacancy (5−), the Te vacancy (4−), the Te vacancy (3−), interstitial Te (3−), Sb on Ru (3−), Sb on Ru (2−), Sb on Te (3−), Sb on Te (2−), Te on Ru (2−), Te on Ru (−) and Te on Sb (−) are left out, since each doesn't hold that charge here, and gives electrons to the conduction band or to distant atoms. Whether a defect holds a charge was tested only in PBEsol or r²SCAN, so a state that is left out might be held with the Fermi level between r²SCAN's band edge and HSE06's. The p-type limit lies beyond r²SCAN's own band edge, so such a state could pin the Fermi level sooner. A hole or an electron in a wide orbital that is made of a band's own states is taken to move with that band's edge from r²SCAN to HSE06. The formation energies above include that change, which is 0.60 eV for the Ru vacancy (2+), 0.60 eV for the Sb vacancy (+), 1.21 eV for the Sb vacancy (3+), 0.90 eV for the Sb vacancy (2+, spin 1/2), 0.60 eV for interstitial Ru (4+), 0.30 eV for interstitial Ru (3+, spin 1/2), 0.15 eV for interstitial Sb (+), 0.07 eV for interstitial Sb (2+, spin 1/2), 0.07 eV for interstitial Te (+, spin 1/2), 0.30 eV for interstitial Te (5+, spin 1/2), 0.60 eV for Sb on Ru (3+), 0.30 eV for Sb on Ru (2+, spin 1/2), 0.90 eV for Sb on Ru (4+, spin 1/2), 0.60 eV for Te on Ru (4+, spin 1), 0.07 eV for Te on Ru (+, spin 1/2), 0.15 eV for the Ru vacancy (2−), 0.30 eV for the Ru vacancy (4−), 0.22 eV for the Ru vacancy (3−, spin 1/2), 0.15 eV for the Sb vacancy (3−), 0.15 eV for the Sb vacancy (2−, spin 1/2), 0.22 eV for the Sb vacancy (4−, spin 1/2), 0.15 eV for interstitial Ru (2−), 0.30 eV for interstitial Ru (4−), 0.07 eV for interstitial Ru (−, spin 1/2), 0.22 eV for interstitial Ru (3−, spin 1/2), 0.30 eV for interstitial Sb (−), 0.30 eV for interstitial Sb (3−), 0.22 eV for interstitial Sb (2−, spin 1/2), 0.30 eV for interstitial Te (2−), 0.15 eV for interstitial Te (4−), 0.22 eV for interstitial Te (−, spin 1/2), 0.15 eV for Ru on Sb (3−), 0.07 eV for Ru on Sb (2−, spin 1/2) and 0.15 eV for Sb on Ru (−).", "The remaining notes are on the crystal's structure and ground state.", "The crystal lies 18 meV per atom above another structure of this formula, one from our own calculations in space group P2_1/c too but with its atoms arranged differently.", "Without spin–orbit coupling, a narrow gap in r²SCAN of a compound of Sb, Te, Hg or Tl can be too wide as well as too narrow."]}, "run_times": {"this_property": ["Our DFT code, r²SCAN single point (12 atoms, 32 k-points): 10 s on 4 vCPUs (AMD EPYC).", "Our DFT code, HSE06 single point with band energies (12 atoms, 64 k-points, bands at 4 k-points): 3.8 min on 16 vCPUs (AMD EPYC).", "Our DFT code, HSE06 single point (12 atoms, 64 k-points): 2.6 min on 16 vCPUs (AMD EPYC).", "Our DFT code, r²SCAN single point with band energies (12 atoms, 72 k-points, bands at 4 k-points): 14 s on 4 vCPUs (AMD EPYC).", "Our DFT code, r²SCAN DFPT Γ-point phonons, permittivity and Born charges with their ground state (12 atoms, 96 k-points, further k-points of its own for the field's response): 2.8 min on 16 vCPUs (AMD EPYC).", "pydefect, finite-size charge corrections, 280 runs: 1 to 4 s each on 4 vCPUs, summing to 10 min.", "Its runs, timed or not, include those on the perfect crystal, and any on an element, but not those behind its hull of competing phases."]}}